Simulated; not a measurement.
{"formula": "GeSe2", "space_group": "Fdd2", "property": "piezoelectric response", "method": {"name": "r²SCAN+rVV10, from the Berry phases and stresses of strained cells, the Born charges and the vibrations at Γ, at 0 K, with the response to a field in r²SCAN", "program": "dft", "known_error": "In our tests of r²SCAN on three crystals like wurtzite, d₃₃ was 2 to 20% from the measured one, and a soft crystal's coefficients, or those whose electrons' and atoms' parts largely cancel, can be much further off."}, "notes": ["The coefficients are the independent ones of one domain, in Voigt's notation, with x along a and y in the plane of a and b. e is for a held strain, and d for a free crystal.", "The remaining notes are on the crystal's structure and ground state.", "The gap in r²SCAN+rVV10 is typically 20 to 30% too narrow, by our tests."], "caution": "The crystal's structure or ground state is in some doubt; see the notes after the results.", "structure": {"cell": {"a": 12.382, "b": 23.671, "c": 7.163}, "sites": [["Ge", "8a", 0, 0, 0], ["Ge", "16b", 0.1235, 0.1383, -0.0163], ["Se", "16b", 0.0484, 0.0746, 0.2051], ["Se", "16b", 0.0579, 0.1288, 0.6748], ["Se", "16b", 0.0866, 0.2306, 0.0891]], "relaxed_in": "r²SCAN+rVV10", "starting_structure": "a calculated one from the Materials Project"}, "values": {"largest_longitudinal_e_C_per_m2": 0.14, "largest_longitudinal_d_pC_per_N": 3.4, "largest_shear_d_pC_per_N": 6.3, "size_of_hydrostatic_d_pC_per_N": 2.6, "largest_longitudinal_g_mV_m_per_N": 48.1, "largest_thickness_coupling_k2_percent": 0.7, "largest_shear_thickness_coupling_k2_percent": 0.4, "largest_clamped_film_e31f_C_per_m2": 0.13, "largest_harvesting_figure_GPa": 0.3, "e_C_per_m2": {"e15": 0.08, "e24": 0.05, "e31": 0.17, "e32": -0.06, "e33": 0.06}, "d_pC_per_N": {"d15": 4.5, "d24": 6.3, "d31": 4.1, "d32": -1.9, "d33": 0.4}, "elastic_constants_GPa": {"C11": 46.0, "C12": 11.1, "C13": 16.3, "C22": 59.2, "C23": 7.9, "C33": 24.1, "C44": 7.3, "C55": 17.3, "C66": 13.5}}, "ground_state": {"method": "r²SCAN+rVV10", "program": "dft", "energy_above_hull_meV_per_atom": 11, "magnetic_order": "none"}, "notes_on_the_results": {"notes": ["The longitudinal e is largest in size along (x, y, z) = (0.77, 0.00, 0.64), at +0.14 C/m². Of that, +0.23 comes from the electrons with the atoms held, and −0.09 from the atoms' shifts, to which the vibration at 254 cm⁻¹ (52% Ge and 48% Se, by kinetic energy) gives −0.17.", "A plate's most nearly longitudinal thickness vibration has a coupling k² of up to 0.7%, with the plate's normal along (x, y, z) = (0.64, 0.00, 0.77). Along it, the static permittivity with the cell held is 7.4, and the stiffness against stretching is 41 GPa. A shear thickness vibration's k² is up to 0.4%, with the normal along a. Its motion is along (x, y, z) = (0.00, 0.00, 1.00), with an e of 0.08 C/m² in size and a stiffness at zero field of 17.3 GPa. The static permittivity along that normal is 8.7.", "In a film that its substrate holds in the plane, the transverse coefficient e₃₁,f, which is the charge on its faces for a stretch in the plane, is up to 0.13 C/m² in size, with the film's normal along c. With that normal, e₃₁,f is +0.13 C/m² for a stretch along (x, y, z) = (1.00, 0.00, 0.00), against −0.08 for one across that. Of the +0.13, −0.01 comes from the electrons with the atoms held, and +0.14 from the atoms' shifts, to which the vibration at 257 cm⁻¹ (51% Ge and 49% Se, by kinetic energy) gives +0.21. The harvesting figure e₃₁,f²/ε is up to 0.3 GPa, with the normal along c, where the film's relative permittivity is 6.5.", "In size, the largest longitudinal d is 3.4 pC/N, along (x, y, z) = (0.81, 0.00, 0.59). The largest voltage coefficient g of a plate with electrodes on its faces, which is d over the free crystal's permittivity, both along its normal, is 48.1 mV m/N, along (x, y, z) = (0.77, 0.00, 0.63). The largest shear coefficient of any cut is 6.3 pC/N in size, with the field along b, and the shear in a plane that contains the field. The hydrostatic coefficient, which is the polarisation that an equal pressure on all sides gives, is 2.6 pC/N in size. For a field along the polar axis, in whichever sense gives the larger result, the least of the three principal strain coefficients is −1.9 pC/N.", "The remaining notes are on the crystal's structure and ground state.", "The crystal lies 11 meV per atom above another structure of this formula, one from the Materials Project in space group I-42d."]}, "run_times": {"this_property": ["r²SCAN+rVV10 finite-difference Γ-point phonons with their ground state (18 atoms, 32 k-points): 20 min on 4 vCPUs (Intel Xeon 6975P-C).", "r²SCAN DFPT permittivity and Born charges with their ground state (18 atoms, 32 k-points, further k-points of its own for the field's response): 3.3 min on 4 vCPUs (AMD EPYC 9R45).", "r²SCAN+rVV10 single point with Berry-phase polarisation, 6 runs (18 atoms, 5×5×5 k-mesh): 84 s to 4.5 min each on 16 vCPUs, summing to 14 min.", "r²SCAN+rVV10 single point with Berry-phase polarisation (18 atoms, 5×5×5 k-mesh): 15 s on one H100 GPU.", "Together these used 5.4 vCPU-hours and 15 s of an H100."]}}